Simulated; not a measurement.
{"formula": "Pb2O3", "space_group": "P2_1/c", "property": "relaxed structure and ground state", "method": {"name": "HSEsol", "program": "dft", "in_general": "The crystal is relaxed with density functional theory in a plane-wave PAW code, using HSEsol, a hybrid of PBEsol with a quarter of exact exchange at short range, with spin. DFT starts from a learned potential's guess (PET-MAD or PET-OMat) where that lies near the starting structure, and from the starting structure too where the guess goes far. A few collinear magnetic orders are tried wherever a moment survives, and the relaxation keeps the starting symmetry unless such an order lowers it. All this is at 0 K, for perfectly ordered crystals, without zero-point energy, spin–orbit coupling, a Hubbard U or long-range dispersion forces. Here r²SCAN relaxes each crystal first and searches its magnetic orders. HSEsol then relaxes it again on a coarser k-mesh, and its energy is corrected to the usual mesh by the change that r²SCAN shows between the two. In HSE06, where we tested it, that leaves an error of about 2 meV per atom in an insulator, and up to 20 in a metal. Where both functionals give a crystal no moments and a gap of over 0.15 eV, and r²SCAN shows that the coarser mesh displaces its structure, that is corrected in the same way.", "caveats": ["Spin–orbit coupling, which is left out, may narrow this gap. In our tests on 186 insulators with lead, pooled over methods from PBE and r²SCAN to hybrids and G₀W₀, it took 0.3 eV off the gap in the median, and up to 1.4.", "HSEsol keeps HSE06's screening length, which HSE06's authors chose partly by its agreement with 13 solids' measured band gaps, and this crystal may have been among them."]}, "values": {"volume_Å3_per_atom": 15.08, "density_g_per_cm3": 10.19, "formation_energy_eV_per_atom": -0.935, "band_gap_eV": 2.09, "least_direct_gap_eV": 2.29, "magnetic_order": "none"}, "structure": {"cell": {"a": 7.524, "b": 5.597, "c": 7.781, "beta": 113.03}, "sites": [["Pb", "4e", 0.0864, 0.2457, 0.117], ["Pb", "4e", 0.388, 0.7412, 0.8489], ["O", "4e", 0.0603, 0.0713, 0.3578], ["O", "4e", 0.1893, 0.5894, 0.5514], ["O", "4e", 0.366, 0.1264, 0.7604]], "relaxed_in": "HSEsol", "starting_structure": "a calculated one from the Materials Project", "before_relaxation": {"space_group": "P2_1/c", "cell": {"a": 7.601, "b": 5.681, "c": 7.851, "beta": 112.93}, "sites": [["Pb", "4e", 0.0886, 0.2456, 0.1171], ["Pb", "4e", 0.3877, 0.7417, 0.8539], ["O", "4e", 0.0663, 0.0675, 0.3596], ["O", "4e", 0.1906, 0.5912, 0.5504], ["O", "4e", 0.3687, 0.1269, 0.7651]]}}, "notes_on_the_results": {"notes": ["Relaxed Pb₂O₃: space group P2_1/c, 20 atoms in the primitive cell, 15.08 Å³ per atom, 10.19 g/cm³", "Neighbours: Pb1 has 6 O at 2.08 to 2.20 Å [PbO₆ octahedron, angles 80 to 96°]. Pb2 has 6 O (3 at 2.25 to 2.41 and 3 at 2.73 to 3.05 Å) [1 more O at 3.29 Å]. O1 has 3 Pb (1 at 2.18, 1 at 2.19 and 1 at 2.20 Å). O2 has 4 Pb (3 at 2.16 to 2.37 and 1 at 2.73 Å). O3 has 4 Pb (3 at 2.08 to 2.41 and 1 at 2.97 Å). The shortest Pb–Pb distance is 3.27 Å.", "Formation energy: −0.935 eV per atom, from fcc Pb (space group Fm-3m) and O₂ molecules.", "Magnetism: no moments.", "r²SCAN had relaxed the crystal to 15.63 Å³ per atom.", "Band gap (HSEsol): 2.09 eV, indirect, from a point near k = (0, 0.17, 0) to the zone-boundary point k = (0.5, 0, 0). The least direct gap is 2.29 eV, at the zone-boundary point k = (0.5, 0, 0). Spin–orbit coupling, which is left out, may narrow this gap. In our tests on 186 insulators with lead, pooled over methods from PBE and r²SCAN to hybrids and G₀W₀, it took 0.3 eV off the gap in the median, and up to 1.4. On this structure r²SCAN's gap is 1.54 eV, and its least direct gap is 1.69 eV. Here k is in the reciprocal axes of the conventional cell."]}, "run_times": {"this_calculation": ["r²SCAN single point, 2 runs (20 atoms): 10 s (24 k-points) and 14 s (36 k-points, spin-polarised) on 4 vCPUs (AMD EPYC).", "r²SCAN single point, 2 runs (20 atoms): 12 s (120 k-points) and 15 s (192 k-points) on 16 vCPUs.", "r²SCAN relaxation (20 atoms, 36 k-points, 7 steps): 8 s on 16 vCPUs (AMD EPYC).", "HSEsol relaxation (20 atoms, 24 k-points, 8 steps): 5.6 min on 16 vCPUs (AMD EPYC).", "r²SCAN single point with band energies, 2 runs (20 atoms, 36 k-points): 6 s (bands at 50 k-points) and 8 s (bands at 93 k-points) on 16 vCPUs (AMD EPYC).", "HSEsol single point with band energies (20 atoms, 36 k-points, bands at 3 k-points): 70 s on 16 vCPUs (AMD EPYC).", "Together these used 2.0 vCPU-hours."]}}